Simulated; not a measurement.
{"formula": "La2ZnPtO6", "space_group": "P2_1/c", "property": "point defect", "of": {"defect": "interstitial H"}, "method": {"name": "HSE06 supercell at one k-point, with the atoms held where r²SCAN left them after a search in PBEsol, and corrected for its size", "program": "VASP 6.6.1, with our DFT code for the band gap and the permittivities, and pydefect 0.10.1 for the correction", "known_error": "This sort of defect wasn't checked systematically, but donors' levels deeper than 0.1 eV were 0.3 eV from measured ones on average, and anion vacancies' 0.5 eV."}, "notes": ["Charges from +1 to −1 were calculated, in a supercell of 80 atoms whose images lie 11.2 Å apart. There, at one mean-value k-point, away from Γ, VASP relaxed twelve defect structures with PBEsol, and then, with r²SCAN, the best at each charge that the defect held. A relaxation stops, often at its first step in the second functional, once it is predicted to gain under 4 meV more in the first or 8 meV in the second, and that gain is counted. One that runs out of steps may have up to 50 meV left. The size correction (after Kumagai and Oba) uses a static permittivity of 20 to 21 by axis.", "Only its likeliest places were calculated, so a lower one may have been missed. Only the nearest neighbours are listed, so longer bonds may be left out.", "In such a compound of Pt, HSE06's gap may be too wide as well as too narrow, and the levels' depths err with it.", "The remaining notes are on the crystal's structure and ground state.", "The gap of an oxide of Zn, Cd, In or tetravalent Sn in r²SCAN is often half the real one."], "structure": {"cell": {"a": 5.591, "b": 5.7, "c": 9.703, "beta": 125.19}, "sites": [["La", "4e", 0.2607, 0.0494, 0.7495], ["Zn", "2a", 0, 0, 0], ["Pt", "2d", 0.5, 0, 0.5], ["O", "4e", 0.1648, 0.0213, 0.2525], ["O", "4e", 0.2553, 0.7037, 0.0464], ["O", "4e", 0.3462, 0.2106, 0.0475]], "relaxed_in": "r²SCAN", "starting_structure": "a calculated one from the Open Quantum Materials Database"}, "values": {"host_band_gap_eV": 3.35, "stable_charges": [1, -1], "transition_levels": [{"charges": "+1/-1", "above_valence_band_eV": 2.32, "below_conduction_band_eV": 1.03}]}, "ground_state": {"method": "r²SCAN", "program": "our DFT code", "energy_above_hull_meV_per_atom": 0, "magnetic_order": "none"}, "notes_on_the_results": {"notes": ["VASP then ran HSE06 on three of the defect's structures and on the perfect cell, with the atoms held. Those are the states that were stable in r²SCAN or might become so, and the hybrid hasn't tested any other charge. The valence-band top is the perfect cell's highest level, moved by r²SCAN's step from its k-point to the true top, and the gap of 3.3 eV is HSE06's by our DFT code. These values leave out spin–orbit coupling, which narrows the ground state's gap by 0.10 eV.", "As the Fermi level rises through the gap, the defect's charge goes from +1 to −1. (+1/−1) lies 2.32 eV above the valence-band top and 1.03 eV below the conduction-band bottom. It takes more than one electron at once (negative U), and there the charge 0 lies 0.14 eV higher.", "Counting from the valence-band top, the study from r²SCAN's energies, in the same gap, has (+1/−1) at 2.35 eV.", "At a charge of +1, it has 1 O at 0.98 Å. At a charge of −1, it has 1 O at 1.05 Å, and one O atom has moved 0.7 Å away from it."]}, "run_times": {"this_property": ["Our DFT code, r²SCAN single point (20 atoms, 36 k-points): 14 s on 4 vCPUs (AMD EPYC).", "Our DFT code, HSE06 single point (20 atoms, 32 k-points): 90 s on 16 vCPUs (AMD EPYC).", "Our DFT code, r²SCAN single point with band energies (20 atoms, 72 k-points, bands at 4 k-points): 20 s on 4 vCPUs (AMD EPYC).", "Our DFT code, r²SCAN DFPT Γ-point phonons, permittivity and Born charges with their ground state (20 atoms, 75 k-points, further k-points of its own for the field's response): 84 s on 16 vCPUs (AMD EPYC).", "pydefect, finite-size charge corrections, 14 runs: 2 to 4 s each on 4 vCPUs, summing to 40 s.", "Its runs, timed or not, include those on the perfect crystal, and the semilocal search for the defect's structures."]}}